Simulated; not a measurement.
{"formula": "C4H12AgCsN2O8S4", "space_group": "C2/c", "property": "band gap", "method": {"name": "HSE06, without phonons or spin–orbit coupling, but for the values that name the coupling", "program": "dft", "known_error": "In our tests on crystals other than halides to which it gave 4 to 6 eV, HSE06 missed 14 measured band gaps by 0.4 eV on average, nearly always too narrow, and 28 edges of absorption by as much, either way."}, "notes": ["Coordinates of k are in the reciprocal axes of the conventional cell."], "values": {"band_gap_eV": 5.92, "gap_type": "indirect", "valence_top_at": "zone-boundary point k = (0.5, 0.5, 0)", "conduction_bottom_at": "Γ", "least_direct_gap_eV": 6.0, "least_direct_gap_at": "Γ", "band_gap_with_spin_orbit_eV": 5.89}, "structure": {"cell": {"a": 19.081, "b": 5.397, "c": 16.144, "beta": 117.83}, "sites": [["Cs", "4e", 0, 0.1505, 0.25], ["Ag", "4a", 0, 0, 0], ["C", "8f", 0.1647, 0.42, 1.0009], ["C", "8f", 0.1783, 0.2385, 0.7579], ["O", "8f", 0.0284, 0.3428, 0.6669], ["O", "8f", 0.1229, 0.3454, 0.1679], ["O", "8f", 0.1284, 0.121, 0.4506], ["O", "8f", 0.2363, 0.206, 0.6097], ["N", "8f", 0.0908, 0.2671, 0.5671], ["H", "8f", 0.1066, 0.3673, 0.9454], ["H", "8f", 0.1646, 0.0412, 0.7515], ["H", "8f", 0.182, 0.2992, 0.0612], ["H", "8f", 0.1802, 0.3173, 0.821], ["H", "8f", 0.2092, 0.4213, 0.9765], ["H", "8f", 0.2342, 0.2705, 0.7569], ["S", "8f", 0.1015, 0.3947, 0.6628], ["S", "8f", 0.1597, 0.2735, 0.5342]], "relaxed_in": "r²SCAN+rVV10", "starting_structure": "a measured one from the Crystallography Open Database"}, "ground_state": {"method": "r²SCAN+rVV10", "program": "dft", "energy_above_hull_meV_per_atom": 248, "band_gap_eV": 4.71, "magnetic_order": "none"}, "notes_on_the_results": {"notes": ["The gap with spin–orbit coupling is HSE06's, less the 0.03 eV that the coupling takes from the gap in r²SCAN on this structure."]}, "run_times": {"this_property": ["HSE06 single point with band energies (64 atoms, 12 k-points, bands at 3 k-points): 37 s on 32 vCPUs (AMD EPYC).", "r²SCAN single point, 2 runs (64 atoms): 9 s (24 k-points) and 25 s (54 k-points) on 16 vCPUs.", "r²SCAN single point with band energies, 2 runs (64 atoms, 24 k-points): 25 s (bands at 34 k-points) and 49 s (bands at 62 k-points) on 16 vCPUs.", "r²SCAN+SOC single point with band energies (64 atoms, 24 k-points, with a search for the band edges over many further k-points): 53 s on 16 vCPUs (Intel Xeon).", "Together these used 63 vCPU-minutes.", "Of these, the runs added for a study of the band edges with spin–orbit coupling (methods run: r²SCAN, r²SCAN+SOC) used 43 vCPU-minutes.", "A calculation may also rest on runs that weren't added for it."]}}